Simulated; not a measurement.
{"series": "CH3CHO* + O* → CH2CHO* + OH*, on the clean faces of conductors", "what_changes": "the face", "about": "These values are gathered from the members' own records, and the series may have further members that aren't given here. A pair of members is compared in the methods that have both. The methods disagree on it if two put it in opposite orders, each by more than any stated margin, and it's otherwise too close to tell if one is within that margin. Signs are counted likewise. A percentage is null where the mean size is within the margin. Agreement between methods doesn't show that they're right.", "quantities": [{"quantity": "the reaction's energy, in eV", "methods_and_checks": ["Plane-wave PAW DFT. rev-vdW-DF2 made the structures and vibrations, from starts that learned potentials proposed, and r²SCAN+rVV10, optB88-vdW and RPBE are single points on those structures. optB88-vdW is close kin to rev-vdW-DF2, so their agreement shows little, and RPBE has no dispersion, so it binds large fragments too weakly. A star marks what is adsorbed. Each fragment is alone in its cell on a clean face, where a film that grows is crowded and rough. Energies are electronic, with no zero-point energy unless they say so. Against 9 binding energies of H, O and small molecules on Ru, Rh and Ir, derived from measurements, the mean absolute error was 0.33 eV (29% of the mean size) in rev-vdW-DF2, 0.49 (43%) in r²SCAN+rVV10, 0.33 (29%) in optB88-vdW and 0.29 (25%) in RPBE. In rev-vdW-DF2, all of them were too strong. RPBE's error is mostly that of NH₃ and two alkanes, which it binds too weakly or not at all. In rev-vdW-DF2, 7 differences between them of over 0.2 eV (0.61 on average) were 25% off, and 100% had the right sign. So rev-vdW-DF2 missed our pass mark (0.2 eV and 25%, with differences under 50% off and 85% right in sign). Trends between faces are barely tested. No measured case had a halogen, a precursor or a large ligand, or was on Mo or a compound."], "members": [{"member": "Mo(110)", "rev-vdW-DF2": 0.6, "r²SCAN+rVV10": 0.62, "optB88-vdW": 0.65, "RPBE": 0.76}, {"member": "Ru(0001)", "rev-vdW-DF2": 0.23, "r²SCAN+rVV10": 0.18, "optB88-vdW": 0.34, "RPBE": 0.39}], "agreement": {"margin": 0.05, "all methods but RPBE": {"on_each_member's_sign": {"agree": 2, "disagree": 0}, "on_each_pair's_order": {"agree": 1, "disagree": 0}}, "all methods": {"on_each_member's_sign": {"agree": 2, "disagree": 0}, "on_each_pair's_order": {"agree": 1, "disagree": 0}}, "r²SCAN+rVV10 against rev-vdW-DF2": {"on_each_member's_sign": {"agree": 2, "disagree": 0}, "on_each_pair's_order": {"agree": 1, "disagree": 0}, "mean_difference": -0.015, "mean_absolute_difference_as_percent_of_the_mean_size": 8.4, "mean_absolute_difference_in_changes_between_members_as_percent_of_their_mean_size": 18.9}, "optB88-vdW against rev-vdW-DF2": {"on_each_member's_sign": {"agree": 2, "disagree": 0}, "on_each_pair's_order": {"agree": 1, "disagree": 0}, "mean_difference": 0.08, "mean_absolute_difference_as_percent_of_the_mean_size": 19.3, "mean_absolute_difference_in_changes_between_members_as_percent_of_their_mean_size": 16.2}, "RPBE against rev-vdW-DF2": {"on_each_member's_sign": {"agree": 2, "disagree": 0}, "on_each_pair's_order": {"agree": 1, "disagree": 0}, "mean_difference": 0.16, "mean_absolute_difference_as_percent_of_the_mean_size": 38.6, "mean_absolute_difference_in_changes_between_members_as_percent_of_their_mean_size": 0.0}}}, {"quantity": "the barrier, as the rise from the reactants to the highest of them, the top and the products, in eV", "methods_and_checks": ["Plane-wave PAW DFT. rev-vdW-DF2 made the structures and vibrations, from starts that learned potentials proposed, and r²SCAN+rVV10, optB88-vdW and RPBE are single points on those structures. optB88-vdW is close kin to rev-vdW-DF2, so their agreement shows little, and RPBE has no dispersion, so it binds large fragments too weakly. A star marks what is adsorbed. Each fragment is alone in its cell on a clean face, where a film that grows is crowded and rough. Energies are electronic, with no zero-point energy unless they say so. Against 15 barriers of small molecules on Ru, Rh, Ir and NiAl, derived from measurements (three are those of functionals that match molecular beams, one of them RPBE), the mean absolute error was 0.41 eV (46% of the mean size) in rev-vdW-DF2, 0.50 (55%) in r²SCAN+rVV10, 0.35 (39%) in optB88-vdW and 0.16 (18%) in RPBE. On average rev-vdW-DF2 put the 7 from the gas 0.56 eV (77%) too low, the 5 splittings on the surface 0.29 eV (31%) too low and the 3 recombinations 0.28 eV (22%) too high. In rev-vdW-DF2, 29 differences between them of over 0.2 eV (0.87 on average) were 58% off, and 86% had the right sign. So rev-vdW-DF2 missed our pass mark (0.2 eV and 25%, with differences under 50% off and 85% right in sign). RPBE met it. Trends between faces are barely tested. No measured case had a halogen, a precursor or a large ligand, or was on Mo or a silicide."], "members": [{"member": "Mo(110)", "rev-vdW-DF2": 1.37, "r²SCAN+rVV10": 1.44, "optB88-vdW": 1.47, "RPBE": 1.54}, {"member": "Ru(0001)", "rev-vdW-DF2": 1.19, "r²SCAN+rVV10": 1.26, "optB88-vdW": 1.18, "RPBE": 1.11}], "agreement": {"margin": 0.05, "all methods but RPBE": {"on_each_member's_sign": {"agree": 2, "disagree": 0}, "on_each_pair's_order": {"agree": 1, "disagree": 0}}, "all methods": {"on_each_member's_sign": {"agree": 2, "disagree": 0}, "on_each_pair's_order": {"agree": 1, "disagree": 0}}, "r²SCAN+rVV10 against rev-vdW-DF2": {"on_each_member's_sign": {"agree": 2, "disagree": 0}, "on_each_pair's_order": {"agree": 1, "disagree": 0}, "mean_difference": 0.07, "mean_absolute_difference_as_percent_of_the_mean_size": 5.5, "mean_absolute_difference_in_changes_between_members_as_percent_of_their_mean_size": 0.0}, "optB88-vdW against rev-vdW-DF2": {"on_each_member's_sign": {"agree": 2, "disagree": 0}, "on_each_pair's_order": {"agree": 1, "disagree": 0}, "mean_difference": 0.045, "mean_absolute_difference_as_percent_of_the_mean_size": 4.3, "mean_absolute_difference_in_changes_between_members_as_percent_of_their_mean_size": 61.1}, "RPBE against rev-vdW-DF2": {"on_each_member's_sign": {"agree": 2, "disagree": 0}, "on_each_pair's_order": {"agree": 1, "disagree": 0}, "mean_difference": 0.045, "mean_absolute_difference_as_percent_of_the_mean_size": 9.8, "mean_absolute_difference_in_changes_between_members_as_percent_of_their_mean_size": 138.9}}}]}